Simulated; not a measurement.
{"formula": "Na2Mn(SO4)2", "space_group": "C2/c", "property": "relaxed structure and formation energy", "method": {"name": "r²SCAN+U (U = 1.7 eV on Mn)", "program": "dft", "known_error": "On oxides and halides with a U in our tests, it missed measured formation enthalpies by 0.03 eV per atom and volumes by 1% on average. Its competing phases and elements may have used one too. Put on one zero, their energies agreed within 0.13 meV per atom in nine of ten, but about one magnetic run in fifty ended in another state."}, "notes": ["A learned potential took the relaxation's first steps, and DFT finished it. No distortion of lower symmetry was looked for, except any that an order of spins or orbitals brings, so the crystal may be unstable against one.", "The hull is built from a list of measured and predicted phases of these elements, in the same method. Most of those were relaxed by a learned potential and then loosely by DFT, which in a few left the potential's cell as it was.", "The energies of the metals with a U, and of O₂, F₂ and Cl₂, each have a shift that is fitted to measured formation enthalpies.", "A label such as O1 counts that element's sites, in the structure's order.", "The formation energy is relative to bcc Na, Mn's fitted energy, orthorhombic S₈ and O₂'s fitted energy.", "Our list of phases has no other structure of this formula, so none was compared.", "Its gap is called direct or indirect in the zone of the magnetic cell, which is twice as large as the crystal's primitive cell and folds its bands.", "In our tests on oxides of divalent Mn or Ni, the gap in r²SCAN with a U was mostly too narrow, by up to 1.8 eV.", "r²SCAN+U can choose the wrong magnetic order, or give one to a crystal that really has none."], "structure": {"cell": {"a": 10.065, "b": 8.132, "c": 8.676, "beta": 116.68}, "sites": [["Na", "8f", 0.137, 0.0531, 0.4404], ["Mn", "4e", 0, 0.5789, 0.25], ["S", "8f", 0.1901, 0.2866, 0.1872], ["O", "8f", 0.1111, 0.1278, 0.1409], ["O", "8f", 0.1463, 0.3951, 0.0357], ["O", "8f", 0.1464, 0.2387, 0.731], ["O", "8f", 0.1543, 0.3689, 0.3173]], "relaxed_in": "r²SCAN+U (U = 1.7 eV on Mn)", "before_relaxation": {"source": "a calculated one from the Materials Project", "space_group": "C2/c", "cell": {"a": 10.226, "b": 8.238, "c": 8.962, "beta": 117.31}, "sites": [["Na", "8f", 0.1393, 0.0514, 0.4405], ["Mn", "4e", 0, 0.5791, 0.25], ["S", "8f", 0.1864, 0.2896, 0.1797], ["O", "8f", 0.1062, 0.1325, 0.1334], ["O", "8f", 0.1397, 0.4001, 0.0325], ["O", "8f", 0.151, 0.2364, 0.7447], ["O", "8f", 0.1555, 0.3703, 0.3106]]}}, "values": {"formation_energy_eV_per_atom": -1.964, "energy_above_hull_meV_per_atom": 1, "band_gap_eV": 5.01, "gap_is_direct": false, "least_direct_gap_eV": 5.04, "density_g_per_cm3": 3.07, "volume_Å3_per_atom": 12.2, "magnetic_order": "antiferromagnetic", "kind_of_order_is_decided_in_this_method": true, "net_moment_μB_per_formula_unit": 0.0, "dimensions_of_bonding": 3, "is_polar": false, "nearest_neighbours_Å": {"S–O": 1.47, "Mn–O": 2.15, "Na–O": 2.3}, "neighbours": {"Na": "8 O at 2.30 to 3.02 Å [2 more O at 3.49 to 3.57 Å]", "Mn": "6 O (2 at 2.15, 2 at 2.20 and 2 at 2.25 Å)", "S": "4 O (1 at 1.47, 2 at 1.48 and 1 at 1.49 Å)", "O1": "1 S at 1.47 Å and 3 Na (1 at 2.35, 1 at 2.38 and 1 at 2.56 Å)", "O2": "1 S at 1.48 Å, 1 Mn at 2.25 Å and 1 Na at 2.46 Å", "O3": "1 S at 1.48 Å, 1 Mn at 2.15 Å (S–O–Mn 135°) and 2 Na at 2.90 and 3.02 Å", "O4": "1 S at 1.49 Å, 1 Mn at 2.20 Å and 2 Na at 2.30 and 2.82 Å"}, "shortest_distances_of_other_pairs_Å": {"Na–S": 3.13, "Na–Na": 3.21, "Na–Mn": 3.59}, "lowest_mixture_of_other_formulas": [{"formula": "Na6Mn(SO4)4", "space_group": "P2_1/c", "share_of_atoms": 0.692, "formation_energy_eV_per_atom": -2.017, "structure_is_from": "the Materials Project"}, {"formula": "MnSO4", "space_group": "Cmcm", "share_of_atoms": 0.308, "formation_energy_eV_per_atom": -1.848, "structure_is_from": "the Materials Project"}], "energy_above_that_mixture_meV_per_atom": 1}, "measured": ["Measured at 500 K: a = 10.101 Å, b = 8.240 Å, c = 8.730 Å and β = 114.64° (Inorganic Chemistry, 2009; COD 4302794). That crystal was hot, and may have another form when cold. The relaxed one has no thermal expansion. The relaxed volume is 3.9% smaller. In the measured cell, the relaxed fractional coordinates put every atom within 0.25 Å of its measured place.", "Measured on Na2Mn(SO4)2 (phase not stated): formation enthalpy -585.5 kcal/mol, or -1.953 eV/atom (298 K).", "Measured on Na2Mn(SO4)2 (phase not stated): formation enthalpy -585.5 kcal/mol (298 K)."], "notes_on_the_results": {"notes": ["Through its 8 O, Na shares edges with 5 Na, 1 Mn and 3 S, and corners with 3 Mn and 2 S. Through its 6 O, Mn shares edges with 2 Na, and corners with 6 Na and 6 S. Through its 4 O, S shares edges with 3 Na, and corners with 2 Na and 3 Mn.", "Occupations of the d shells' natural orbitals, out of 1 for each spin, with U = 1.7 eV on Mn: Mn, majority 1.00 × 3, 0.99 × 2 and minority 0.08, 0.06, 0.03, 0.02 × 2."]}, "run_times": {"relaxation_and_ground_state": ["The learned potential PET-OMat, first guess at the structure, which DFT may not use (26 atoms): 9 s on 4 vCPUs (AMD EPYC).", "r²SCAN+U single point, 17 runs (spin-polarised): from 9 s (26 atoms, 32 k-points, light settings) to 44 s (52 atoms, 72 k-points) on 16 vCPUs (AMD EPYC), summing to 4.7 min.", "r²SCAN+U relaxation (26 atoms, 32 k-points, spin-polarised, 7 steps): 17 s on 16 vCPUs (AMD EPYC).", "r²SCAN+U single point with band energies, 2 runs (52 atoms, 72 k-points, spin-polarised): 81 s (bands at 76 k-points) and 88 s (bands at 28 k-points) on 16 vCPUs (AMD EPYC).", "Together these used 2.1 vCPU-hours."]}}